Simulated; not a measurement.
{"formula": "Mg2B2O5", "space_group": "P2_1/c", "property": "band gap under pressure", "method": {"name": "r²SCAN, from cells of slightly less and more volume with the shape and atoms relaxed, at 0 K", "program": "dft", "known_error": "In our tests of r²SCAN on nine mostly stiff crystals without moments, the gap's dE/d ln V was on average 1.0 eV from the measured one and its dE/dP 7 meV per GPa, though a soft crystal's error per GPa can be many times that."}, "notes": ["The remaining notes are on the crystal's structure and ground state.", "The gap in r²SCAN is typically 20 to 30% too narrow, by our tests."], "structure": {"cell": {"a": 9.19, "b": 3.112, "c": 12.324, "beta": 104.39}, "sites": [["Mg", "4e", 0.1026, 0.2138, 0.1863], ["Mg", "4e", 0.3546, 0.707, 0.1049], ["B", "4e", 0.1693, 0.1531, 0.4396], ["B", "4e", 0.3569, 0.7254, 0.8407], ["O", "4e", 0.0538, 0.213, 0.3478], ["O", "4e", 0.1801, 0.2218, 0.0465], ["O", "4e", 0.2584, 0.7242, 0.2384], ["O", "4e", 0.3004, 0.5744, 0.9307], ["O", "4e", 0.4952, 0.198, 0.1374]], "relaxed_in": "r²SCAN", "starting_structure": "a measured one from the Crystallography Open Database"}, "values": {"gap_slope_with_pressure_meV_per_GPa": 62.0, "gap_slope_with_log_volume_eV": -7.67, "least_direct_gap_slope_with_log_volume_eV": -7.68, "hydrostatic_bulk_modulus_GPa": 124}, "ground_state": {"method": "r²SCAN", "program": "dft", "energy_above_hull_meV_per_atom": 0, "band_gap_eV": 6.11, "magnetic_order": "none"}, "notes_on_the_results": {"notes": ["With 2% less and more volume (steps of 0.02 in ln V), and the shape and atoms relaxed, the pressure changes by +2.58 and −2.37 GPa, which is a bulk modulus of 124 GPa. Each 1% of volume changes a by 0.27%, b by 0.51% and c by 0.25%, and the angles too.", "The r²SCAN gap changes by +155 meV when squeezed and by −152 meV when stretched, so dE/d ln V is −7.67 eV and dE/dP is 62.0 meV per GPa.", "The least direct gap changes by +155 meV when squeezed and by −152 meV when stretched, so its dE/d ln V is −7.68 eV and its dE/dP is 62.1 meV per GPa."]}, "run_times": {"this_property": ["r²SCAN relaxation in a fixed cell, 7 runs (36 atoms, 120 k-points): from 23 s (3 steps) to 66 s (5 steps) on 16 vCPUs (AMD EPYC), summing to 3.9 min.", "r²SCAN single point with band energies, 3 runs (36 atoms, 30 k-points, bands at 41 k-points): 9 to 21 s each on 16 vCPUs (AMD EPYC), summing to 43 s.", "Together these used 73 vCPU-minutes."]}}